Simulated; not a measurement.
{"formula": "CeHBr2", "space_group": "P6_3/mmc", "property": "a calculation that gave no result", "of": {"calculation": "an absorption spectrum", "settings": {"gap": "HSE06", "wavelength": 589, "thickness": 500}}, "method": {"name": "an absorption spectrum, for the crystal as relaxed in r²SCAN+rVV10", "program": "dft"}, "notes": ["The remaining notes are on the crystal's structure and ground state.", "r²SCAN leaves the 4f electron of trivalent Ce at the Fermi level, which can make an insulator a metal. A partly filled 4f shell has several states in r²SCAN, and a calculation can end in one that is up to 0.1 eV per atom above the lowest.", "r²SCAN+rVV10 can choose the wrong magnetic order, or give one to a crystal that really has none."], "caution": "The crystal's structure or ground state is in some doubt; see the notes after the results.", "structure": {"cell": {"a": 4.034, "c": 13.953}, "sites": [["Ce", "2b", 0, 0, 0.25], ["H", "2c", "1/3", "2/3", 0.25], ["Br", "4f", "1/3", "2/3", 0.6108]], "relaxed_in": "r²SCAN+rVV10", "starting_structure": "a calculated one, made by putting other elements into a structure from the Materials Project or the Crystallography Open Database and relaxing it with the learned potential PET-OMat"}, "ground_state": {"method": "r²SCAN+rVV10", "program": "dft", "energy_above_hull_meV_per_atom": 0, "magnetic_order": "antiferromagnetic", "kind_of_order_is_decided_in_this_method": false}, "notes_on_the_results": {"notes": ["The electrons settled in another state when the spectrum was calculated.", "The remaining notes are on the crystal's structure and ground state.", "The magnetic order is undecided, since the states that were compared may fill their orbitals differently.", "In its magnetic order, a distortion strains the crystal by up to 0.4% and shifts atoms by up to 0.01 Å, which is averaged out in the structure that is given.", "Beside the open 4f shell of trivalent Ce, the gap in r²SCAN+rVV10 usually opens at the 4f levels, and one of this size was typically a third of HSE06's in our tests."]}, "run_times": {"this_calculation": ["r²SCAN+rVV10 single point with independent-particle optics (32 atoms, 108 k-points, 1 k-point for the optics, 143 empty bands, spin-polarised): 1.9 min on 16 vCPUs (Intel Xeon)."]}}